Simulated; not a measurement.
{"formula": "BaZn(TeO3)Cl2", "space_group": "Pnma", "property": "band gap", "method": {"name": "HSE06, without phonons or spin–orbit coupling, but for the values that name the coupling", "program": "dft", "known_error": "In our tests on crystals other than halides to which it gave 4 to 6 eV, HSE06 missed 14 measured band gaps by 0.4 eV on average, nearly always too narrow, and 28 edges of absorption by as much, either way."}, "notes": ["HSE06's band edges were sought on its k-mesh, at points where the ground state's bands lie at or near their edges, and where its own levels pointed to a narrower gap. So a place that symmetry doesn't fix is usually taken from those bands, and is only rough.", "The change that spin–orbit coupling makes to the gap is from HSE06 made self-consistent with it.", "Coordinates of k are in the reciprocal axes of the conventional cell."], "values": {"band_gap_eV": 5.18, "gap_type": "indirect, but nearly direct", "valence_top_at": "Γ", "conduction_bottom_at": "near k = (0.23, 0.3, 0)", "least_direct_gap_eV": 5.19, "least_direct_gap_at": "Γ", "band_gap_with_spin_orbit_eV": 5.13, "least_direct_gap_with_spin_orbit_eV": 5.14}, "measured": ["Measured on BaZn(TeO3)Cl2 (orthorhombic): optical gap 4.48 eV."], "structure": {"cell": {"a": 12.404, "b": 5.639, "c": 19.31}, "sites": [["Ba", "4c", 0.0559, 0.25, 0.2098], ["Ba", "4c", 0.167, 0.25, 0.6703], ["Zn", "4c", 0.0111, 0.25, 0.4062], ["Zn", "4c", 0.4299, 0.25, 0.5734], ["Te", "4c", 0.2253, 0.25, 0.0476], ["Te", "4c", 0.3604, 0.25, 0.8396], ["Cl", "4c", 0.0609, 0.25, 0.8437], ["Cl", "4c", 0.1214, 0.25, 0.4972], ["Cl", "4c", 0.3027, 0.25, 0.2611], ["Cl", "4c", 0.44, 0.25, 0.4582], ["O", "4c", 0.3403, 0.25, 0.7457], ["O", "4c", 0.3568, 0.25, 0.0931], ["O", "8d", 0.0352, 0.5063, 0.3389], ["O", "8d", 0.1691, 0.0068, 0.1034]], "relaxed_in": "r²SCAN", "starting_structure": "a calculated one from the Materials Project"}, "ground_state": {"method": "r²SCAN", "program": "dft", "energy_above_hull_meV_per_atom": 0, "band_gap_eV": 4.29, "band_gap_with_spin_orbit_eV": 4.24, "magnetic_order": "none"}, "run_times": {"this_property": ["HSE06 single point with band energies, 2 runs (64 atoms, 4 k-points): 92 s (bands at 1 k-point) and 2.6 min (bands at 8 k-points) on 32 vCPUs (Intel Xeon).", "HSE06+SOC single point with band energies (64 atoms, 4 k-points, bands at 1 k-point): 7.2 min on 32 vCPUs (Intel Xeon).", "Together these used 6.0 vCPU-hours."]}}